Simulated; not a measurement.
{"formula": "Sc2AlSi2", "space_group": "P4/mbm", "property": "surface energy and work function", "of": {"face": "(1 1 0)", "termination": "half a plane of Al, with Sc at 0.69 Å beneath it as cut"}, "method": {"name": "r²SCAN on a slab", "program": "dft", "known_error": "In our r²SCAN tests, work functions were 0.2 eV too low on average and up to 0.7 (37 faces of 16 crystals), and five elements' mean surface energies within 21% of measurement; compounds' are untested."}, "notes": ["The surface stress is rough: in our test on one face of a metal, it went from 0.8 to 1.9 N/m with the mesh and the thickness.", "The cut leaves half of one plane on each side, and a face that ends in a whole plane can have very different values.", "The cut breaks 21.5 Sc–Al (3.15 Å), 10.7 Al–Si (2.60 Å), 10.7 Sc–Sc (3.43 Å) and 10.7 Sc–Si (2.72 Å) bonds per nm², for the two new faces together.", "The slab is bare and stoichiometric. A learned potential (PET-OMat) chose its cut and starting positions, from which r²SCAN relaxed it. A reconstruction may have been missed, and no other thickness was tried."], "values": {"surface_energy_J_per_m2": 1.48, "work_function_eV": 3.92, "tensile_surface_stress_averaged_over_directions_N_per_m": 0.7, "outer_atoms_move_out_from_slab_middle_A": {"Al": -0.17}}, "structure": {"cell": {"a": 6.585, "c": 3.998}, "sites": [["Sc", "4g", 0.1759, 0.6759, 0], ["Al", "2b", 0, 0, 0.5], ["Si", "4h", 0.374, 0.874, 0.5]], "relaxed_in": "r²SCAN", "starting_structure": "a calculated one from the Materials Project", "slab": {"atoms": 30, "thickness_A": 14.0, "surface_cell": {"a": 4.0, "b": 9.31, "gamma": 90.0}}}, "ground_state": {"method": "r²SCAN", "program": "dft", "energy_above_hull_meV_per_atom": 0, "magnetic_order": "none"}, "notes_on_the_results": {"notes": ["Another cut of this face gives 1.46 J/m², as the mean of its two sides."]}, "run_times": {"this_property": ["The learned potential PET-OMat, first guess at the structure, which DFT may not use (10 atoms): 7 s on 4 vCPUs (AMD EPYC).", "The learned potential PET-OMat, screening and relaxations of candidate slabs, 3 runs (at most 112 atoms): from 42 s (1 face) to 3.6 min (12 faces) on 16 vCPUs, summing to 5.3 min.", "r²SCAN relaxation in a fixed cell, 5 runs (cell with vacuum): from 31 s (20 atoms, 60 k-points, 6 steps) to 54 s (30 atoms, 40 k-points, 5 steps) on 16 vCPUs (AMD EPYC), summing to 3.4 min.", "r²SCAN single point, 9 runs: from 11 s (10 atoms, 1,260 k-points) to 55 s (30 atoms, 84 k-points, cell with vacuum) on 16 vCPUs (AMD EPYC), summing to 4.5 min.", "Together these used 3.5 vCPU-hours.", "These runs were for 5 cuts of its faces together."]}}